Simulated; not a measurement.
{"formula": "PdPtCuAu", "space_group": "P4mm", "property": "orbital make-up of the electronic states", "method": {"name": "r²SCAN, with Löwdin's projections of the states", "program": "our DFT code", "known_error": "In our tests on 61 crystals, our DFT code and VASP agreed within 0.05 eV on a centre and 1 point on a share nine times in ten, but another choice of orbitals often changes a share by 10 to 60% of itself, and typically moves a centre by 0.1 eV, or by 0.3 for an early metal's d and 0.7 for a metal's p."}, "notes": ["Our DFT code projects the states on free atoms' orbitals, made orthogonal by Löwdin's method, and our own script averages over energy, so counts and shares are approximate.", "A shell's centre is the mean energy of the middle 80% of its filled states, over all its element's atoms, and its marks are the means around their 10% and 90% points. Its count includes its share of the bonds, so a formally empty shell has one too.", "Energies are from the Fermi level, and states are counted down to −12 eV. A shell may have gaps between its marks, so its centre is a mean and needn't be a level. Weight in a distant band can pull a mark far out, and the centre too.", "Densities of states are of both spins, and are converged to about 5%, except beside narrow peaks and in dips. Those at the Fermi level are averaged over about 0.1 eV, so beside a steep edge they take in its tail.", "The rest of the states lies in shells that aren't named, such as most elements' outer s, or in no orbital, as between the atoms. Most metals' empty p shells aren't projected on, so their neighbours' counts and shares take in part of that weight.", "These states are calculated without spin–orbit coupling, which would split Au 5d and Pt 5d."], "values": {"filled_shells": {"Pd 4d": {"electrons_per_atom": 9.3, "centre_eV": -2.37, "lower_mark_eV": -4.9, "upper_mark_eV": -0.5}, "Pt 5d": {"electrons_per_atom": 9.1, "centre_eV": -2.9, "lower_mark_eV": -5.2, "upper_mark_eV": -0.4}, "Cu 3d": {"electrons_per_atom": 9.8, "centre_eV": -2.31, "lower_mark_eV": -4.3, "upper_mark_eV": -1.0}, "Au 5d": {"electrons_per_atom": 9.7, "centre_eV": -4.4, "lower_mark_eV": -6.2, "upper_mark_eV": -1.8}}, "states_at_the_fermi_level_per_eV_per_atom": 0.59, "mean_states_per_eV_per_atom_in_ranges_from_the_fermi_level": {"−1.5 to 0 eV": 1.45, "−0.3 to 0 eV": 1.19, "0 to 0.3 eV": 0.44, "0 to 1.5 eV": 0.32}, "shares_at_the_fermi_level_percent": {"Pt 5d": 36, "Pd 4d": 35, "Cu 3d": 9, "Au 5d": 4, "the rest": 17}, "states_at_the_fermi_level_per_eV_per_atom_of_its_element": {"Pd 4d": 0.84, "Pt 5d": 0.84, "Cu 3d": 0.21, "Au 5d": 0.083}}, "structure": {"cell": {"a": 2.789, "c": 7.603}, "sites": [["Pd", "1a", 0, 0, 0], ["Pt", "1b", 0.5, 0.5, 0.2604], ["Cu", "1a", 0, 0, 0.4871], ["Au", "1b", 0.5, 0.5, 0.7284]], "relaxed_in": "r²SCAN", "starting_structure": "a calculated one from the Alexandria database"}, "ground_state": {"method": "r²SCAN", "program": "our DFT code", "energy_above_hull_meV_per_atom": 43, "magnetic_order": "none"}, "notes_on_the_results": {"notes": ["Within 1.5 eV of the Fermi level the density of states, per eV and atom and averaged over about 0.1 eV, is highest (2.06) at the lower end of that range. Within 1.5 eV of the Fermi level it is lowest (0.25) at +1.30 eV."]}, "run_times": {"this_property": ["Our DFT code, r²SCAN single point with density of states (4 atoms, 845 k-points, 4,761-point k-mesh for the density of states): 45 s on 4 vCPUs (AMD EPYC)."]}}